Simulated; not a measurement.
{"formula": "Sr5LaAg6", "space_group": "Immm", "property": "optical response and colour of a metal", "method": {"name": "r²SCAN", "program": "dft", "known_error": "In our tests on 21 metals, its reflectance near 633 nm missed the measured one by 4 percentage points in the median, but by 19 to 28 in copper, TiN and AuAl₂, and in an earlier test by 38 in VN."}, "notes": ["The spectrum is that of independent particles, without local fields or spin–orbit coupling. The free electrons' damping isn't calculated, but taken as 0.1 eV. The transitions between bands are smeared by 0.1 eV, and their lifetimes, which would smooth peaks and dips, are left out.", "A reflectance is a flat surface's at normal incidence, and the colour is that of its mirror reflection in daylight. They and ε are means over polarisations. The film is free-standing and has that mean ε, and the sunlight is AM1.5G. The sphere is far smaller than the wavelength, and a value for a range is a mean over photon energy. The dip is the lowest clear local minimum from 390 to 750 nm, and its place is only rough.", "r²SCAN puts the filled d bands of Ag too high, so any transitions from them begin too low, in a true metal by some tenths of an eV. r²SCAN misplaces the f levels of La, so the transitions from or to them are unreliable.", "The lowest plasmon is taken as the first energy at which ε₁ rises through zero with an ε₂ under 2, or under 5 if that zero is sharp. The strongest peak of energy loss can lie far higher. Over 8 eV ε₁ often grazes zero, so the plasmon can be many eV wide, and another zero could have counted. Its energy hasn't been tested against measurement."], "structure": {"cell": {"a": 5.506, "b": 7.709, "c": 16.494}, "sites": [["Sr", "2a", 0, 0, 0], ["Sr", "4i", 0, 0, 0.3291], ["Sr", "4j", 0.5, 0, 0.1632], ["La", "2d", 0.5, 0, 0.5], ["Ag", "4h", 0, 0.2266, 0.5], ["Ag", "8l", 0, 0.2601, 0.1613]], "relaxed_in": "r²SCAN", "starting_structure": "a calculated one from the Alexandria database"}, "values": {"unscreened_plasma_energy_of_free_electrons_eV": 4.02, "least_unscreened_plasma_energy_over_polarisations_eV": 3.56, "polarisation_of_plasmon_and_onset": "along b", "lowest_plasmon_eV": 10.12, "interband_onset_eV": null, "reflectance_percent": {"450 nm": 44, "550 nm": 35, "633 nm": 44, "650 nm": 43}, "permittivity_at_633_nm": {"ε1": -1.9, "ε2": 7.7}, "dip_in_reflectance": {"wavelength_nm": 550, "reflectance_percent": 35}, "interband_ε2": {"0.5 eV": 59, "0.75 eV": 17, "1 eV": 8.9, "1.25 eV": 5.4, "1.5 eV": 4.2, "2 eV": 7.2, "3 eV": 6.6, "5 eV": 4.1}, "plasmonic_quality_−ε1/ε2_at_633_nm": 0.25, "colour_CIELAB": {"L*": 69, "a*": 6, "b*": -6, "C*": 8}, "sunlight_absorbed_by_an_opaque_piece_percent": 40, "daylight_through_a_10_nm_film_percent": 49, "width_of_hyperbolic_range_eV": 0.0, "absorption_of_a_small_sphere_in_water_um2_per_um3": {"400 to 700 nm": 32, "700 to 1350 nm": 13}, "mean_interband_ε2_from_800_to_2500_nm": 14}, "ground_state": {"method": "r²SCAN", "program": "dft", "energy_above_hull_meV_per_atom": 48, "magnetic_order": "none"}, "notes_on_the_results": {"notes": ["The free electrons' plasma energy is 4.02 eV (4.2 along a, 4.3 along b and 3.6 along c). The plasmon is given for light polarised along b, where the crystal conducts best. That polarisation's ε₁ first rises through zero at 2.16 eV, but with an ε₂ of 7.5 that is too damped to count as a plasmon. The lowest zero that is sharp, or has little loss, is the plasmon at 10.12 eV.", "Up to 8 eV, the mean ε₂ of the transitions between bands has local peaks of 9.3 at 2.5 eV and 4.4 at 4.8 eV. For light polarised along b, the ε₂ of the transitions between bands is already over 1 at 0.3 eV, the lowest energy that is looked at, so no onset is given. A clear window, in which it stays under 1 just above the plasmon, is looked for only where the plasmon lies under 5 eV.", "At 633 nm, depending on the polarisation, it reflects 42% along a, 44% along b and 46% along c, a contrast of 3 points by the unrounded values.", "Between 0.5 and 5 eV, a small sphere of it in water absorbs with its most prominent peak at 3.92 eV, where its cross-section for each volume is 84 μm² per μm³ and ε is −1.3 + 3.4i. The sphere's plasmon needs ε₁ near −3.5 and a small ε₂.", "From 6.12 eV to 6.28 eV, ε₁ is negative for one polarisation and positive for another, and that is the widest of several such stretches. But to count as hyperbolic it has to be larger in size than ε₂ in both, and no such range is 0.05 eV wide. Within that stretch it comes nearest at 6.20 eV, where ε is 0.06 + 2.9i along a, −0.02 + 3.0i along b and −0.20 + 2.8i along c."]}, "run_times": {"this_property": ["r²SCAN single point with independent-particle optics (12 atoms, 200 k-points, 100-point k-mesh for the optics, 222 bands, k·p interpolation between the k-points): 3.8 min on 4 vCPUs (Intel Xeon)."]}}